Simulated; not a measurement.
{"formula": "Sr2RuGa2", "space_group": "C2/m", "property": "electric field gradients and quadrupole couplings", "method": {"name": "r²SCAN", "program": "dft", "known_error": "In our tests on 74 crystals, 83 quadrupole couplings of various elements lay typically 10% from the measured ones, and within 25% four times in five, though small ones can be far off."}, "notes": ["The gradients are for atoms at rest. Vzz is the tensor's principal value of largest size. A coupling is the size of eQVzz/h, for the isotope's tabulated quadrupole moment Q (Stone, IAEA, INDC(NDS)-0833, 2021). A site's number counts its element's sites in the structure's order."], "caution": "Some of these results are doubtful; see the notes after them.", "structure": {"cell": {"a": 11.622, "b": 4.477, "c": 11.434, "beta": 119.85}, "sites": [["Sr", "4i", 0.0012, 0, 0.1597], ["Sr", "4i", 0.1942, 0, 0.6131], ["Ru", "4i", 0.2908, 0, 0.1356], ["Ga", "4i", 0.3163, 0, 0.9296], ["Ga", "4i", 0.4881, 0, 0.3666]], "relaxed_in": "r²SCAN", "starting_structure": "a calculated one from the Alexandria database"}, "values": {"sites": {"Sr1": {"Vzz_1e21_V_per_m2": 3.93, "asymmetry": 0.74, "isotope": "87Sr", "quadrupole_coupling_size_MHz": 29.0, "highest_NQR_line_MHz": 4.6}, "Sr2": {"Vzz_1e21_V_per_m2": 4.22, "asymmetry": 0.94, "isotope": "87Sr", "quadrupole_coupling_size_MHz": 31.1, "highest_NQR_line_MHz": 4.79}, "Ru": {"Vzz_1e21_V_per_m2": -3.06, "asymmetry": 0.06, "isotope": "101Ru", "quadrupole_coupling_size_MHz": 34.1, "highest_NQR_line_MHz": 10.2}, "Ga1": {"Vzz_1e21_V_per_m2": 6.57, "asymmetry": 0.9, "Vzz_axis": "at 65° to its shortest bond (to Ru)", "isotope": "69Ga", "quadrupole_coupling_size_MHz": 27.2, "highest_NQR_line_MHz": 15.3}, "Ga2": {"Vzz_1e21_V_per_m2": -8.58, "asymmetry": 0.35, "Vzz_axis": "towards a neighbouring Ru", "isotope": "69Ga", "quadrupole_coupling_size_MHz": 35.5, "highest_NQR_line_MHz": 18.1}}}, "ground_state": {"method": "r²SCAN", "program": "dft", "energy_above_hull_meV_per_atom": 60, "magnetic_order": "none"}, "notes_on_the_results": {"notes": ["By Löwdin's projections, Ga1's p orbital along the axis of Vzz holds 0.67 electrons, and the two across it 0.72 each on average; Ga2's p orbital along the axis of Vzz holds 0.81 electrons, and the two across it 0.74 each on average. These counts move charge from anions to cations, so they compare only between sites with like neighbours, and to about 0.03 electron. In our tests an imbalance of under 0.2 electron followed the gradient poorly.", "At Sr1, Sr2 and Ru, a coarser mesh of k-points may change the gradient by up to a quarter, or by 0.04 × 10²¹ V/m² where it is small.", "Where the asymmetry is near 1, Vzz's sign and axis say little."]}, "run_times": {"this_property": ["r²SCAN single point with electric field gradients, 2 runs (10 atoms): 26 s (810 k-points) and 41 s (1,512 k-points) on 16 vCPUs (AMD EPYC).", "r²SCAN single point (10 atoms, 432 k-points): 23 s on 16 vCPUs (AMD EPYC).", "Together these used 24 vCPU-minutes."]}}